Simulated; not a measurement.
{"formula": "YCuSe2", "space_group": "P2/m", "property": "band gap under pressure", "method": {"name": "r²SCAN, from cells of slightly less and more volume with the shape and atoms relaxed, at 0 K", "program": "dft", "known_error": "In our tests of r²SCAN on nine mostly stiff crystals without moments, the gap's dE/d ln V was on average 1.0 eV from the measured one and its dE/dP 7 meV per GPa, though a soft crystal's error per GPa can be many times that."}, "notes": ["The remaining notes are on the crystal's structure and ground state.", "r²SCAN puts Cu's and Ag's filled d levels too high, so such a compound's gap is typically 0.6 to 1.1 eV too narrow, and can close."], "caution": "Some of these results are doubtful; see the notes after them.", "values": {"gap_slope_with_pressure_meV_per_GPa": -52.3, "gap_slope_with_log_volume_eV": 3.09, "least_direct_gap_slope_with_log_volume_eV": null, "hydrostatic_bulk_modulus_GPa": 59.0}, "structure": {"cell": {"a": 6.448, "b": 4.07, "c": 7.048, "beta": 91.22}, "sites": [["Y", "1a", 0, 0, 0], ["Y", "1f", 0, 0.5, 0.5], ["Cu", "2m", 0.3663, 0, 0.3397], ["Se", "2m", 0.2532, 0, 0.6718], ["Se", "2n", 0.2557, 0.5, 0.1711]], "relaxed_in": "r²SCAN", "starting_structure": "a calculated one from the Alexandria database"}, "ground_state": {"method": "r²SCAN", "program": "dft", "energy_above_hull_meV_per_atom": 7, "band_gap_eV": 1.04, "magnetic_order": "none"}, "notes_on_the_results": {"notes": ["With 2% less and more volume (steps of 0.02 in ln V), and the shape and atoms relaxed, the pressure changes by +1.23 and −1.13 GPa, which is a bulk modulus of 59.0 GPa. Each 1% of volume changes a by 0.33%, b by 0.30% and c by 0.37%, and the angles too.", "The r²SCAN gap changes by −63 meV when squeezed and by +60 meV when stretched, so dE/d ln V is 3.09 eV and dE/dP is −52.3 meV per GPa.", "The least direct gap changes by −45 meV when squeezed and by +17 meV when stretched. Those make no single slope. The squeezed side alone gives a dE/d ln V of 2.23 eV and the stretched side 0.87, and neither counts as a result."]}, "run_times": {"this_property": ["r²SCAN relaxation in a fixed cell, 7 runs (8 atoms, 216 k-points): from 5 s (1 step) to 29 s (4 steps) on 16 vCPUs, summing to 90 s.", "r²SCAN single point with band energies, 3 runs (8 atoms): from 18 s to 23 s (both of those: 48 k-points, bands at 66 k-points) on 4 vCPUs (Intel Xeon), summing to 64 s.", "Together these used 28 vCPU-minutes."]}}